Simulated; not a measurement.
{"formula": "C2H3MnN9O", "space_group": "P2_1/c", "property": "Bader charges", "method": {"name": "r²SCAN+rVV10, with Bader's analysis of the density", "program": "our DFT code", "known_error": "In our tests on over 100 crystals, our DFT code's and VASP's mean charges of an element differed by 0.01 e in the median, and by about 0.3 e at most, in perchlorates, where our DFT code's match a calculation with all the electrons."}, "notes": ["Sites are numbered by element in the order of the structure's list, and are given only where an element's atoms differ by 0.05 e or more.", "A Bader charge is not an oxidation state: in a salt it's usually smaller, and in an alloy it also counts how the atoms share the space.", "Our own script averages the atoms' charges, and gives any maximum of the density on a bond between two like atoms of a non-metal or metalloid to those atoms.", "The remaining notes are on the crystal's structure and ground state.", "Without a U, the gap in r²SCAN+rVV10 of a compound with moments on an open d shell can be several times too narrow.", "r²SCAN+rVV10 can choose the wrong magnetic order, or give one to a crystal that really has none."], "caution": "The crystal's structure or ground state is in some doubt; see the notes after the results.", "structure": {"cell": {"a": 6.246, "b": 9.622, "c": 11.51, "beta": 115.73}, "sites": [["Mn", "4e", 0.1645, 0.1639, 0.1299], ["C", "4e", 0.1598, 0.5576, 0.9373], ["C", "4e", 0.3157, 0.725, 0.1092], ["O", "4e", 0.3335, 0.1828, 0.0006], ["N", "4e", 0.0113, 0.1334, 0.6532], ["N", "4e", 0.028, 0.0621, 0.2664], ["N", "4e", 0.0886, 0.0543, 0.7601], ["N", "4e", 0.1805, 0.6653, 0.5505], ["N", "4e", 0.1874, 0.0643, 0.3907], ["N", "4e", 0.2907, 0.5937, 0.0626], ["N", "4e", 0.272, 0.5615, 0.6366], ["N", "4e", 0.4484, 0.6064, 0.7396], ["N", "4e", 0.4855, 0.7412, 0.7258], ["H", "4e", 0.264, 0.1231, 0.9235], ["H", "4e", 0.3008, 0.2223, 0.4632], ["H", "4e", 0.3933, 0.5178, 0.1253]], "relaxed_in": "r²SCAN+rVV10", "starting_structure": "a measured one from the Crystallography Open Database"}, "values": {"mean_charges_e": {"Mn": 1.54, "C": 1.61, "O": -1.27, "N": -0.59, "H": 0.59}, "charges_of_unlike_sites_e": {"N1": -0.81, "N2": -0.21, "N3": -0.14, "N4": -0.8, "N5": -0.77, "N6": -1.41, "N7": -0.21, "N8": -0.14, "N9": -0.78, "H1": 0.62, "H2": 0.62, "H3": 0.53}, "mean_basin_volumes_Å3": {"Mn": 10.9, "C": 5.0, "O": 18.0, "N": 12.3, "H": 1.9}}, "ground_state": {"method": "r²SCAN+rVV10", "program": "our DFT code", "energy_above_hull_meV_per_atom": 230, "magnetic_order": "antiferromagnetic"}, "notes_on_the_results": {"notes": ["The remaining notes are on the crystal's structure and ground state.", "Its volume ends 5% smaller than in the measured structure from which it began."]}, "run_times": {"this_property": ["Our DFT code, r²SCAN+rVV10 single point with Bader charges (64 atoms, 60 k-points, spin-polarised): 2.1 min on 16 vCPUs (AMD EPYC)."]}}